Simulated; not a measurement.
{"formula": "GeTe3", "space_group": "Pmm2", "property": "plasma frequency and Fermi velocity", "method": {"name": "r²SCAN+rVV10", "program": "Our DFT code and BoltzTraP2 26.3.1", "known_error": "In our tests on 28 metals, its plasma frequencies missed the measured ones by 13% in the median and were mostly too high, most of all in the magnets Fe and FeSn, at 1.7 and 2.6 times the measured."}, "notes": ["BoltzTraP2 interpolated the bands from 1936 irreducible k-points. The sums over the Fermi surface are at 300 K, without spin–orbit coupling. The plasma frequency is Drude's, unscreened. All electrons are taken to have one mean free path λ, which isn't calculated. Correlations that make electrons heavier are left out."], "structure": {"cell": {"a": 4.214, "b": 6.203, "c": 4.598}, "sites": [["Ge", "1a", 0, 0, 0], ["Te", "1b", 0, 0.5, 0.0399], ["Te", "1c", 0.5, 0, 0.5905], ["Te", "1d", 0.5, 0.5, 0.5475]], "relaxed_in": "r²SCAN+rVV10", "starting_structure": "a calculated one from the Alexandria database"}, "values": {"plasma_frequency_eV": 7.68, "rms_fermi_velocity_1e5_m_per_s": 14.3, "resistivity_times_mean_free_path_1e-16_ohm_m2": 12.4, "lowest_plasma_frequency_eV": 7.04, "highest_plasma_frequency_eV": 8.11, "resistivity_times_mean_free_path_along_best_axis_1e-16_ohm_m2": 11.5, "resistivity_times_mean_free_path_along_worst_axis_1e-16_ohm_m2": 14.5}, "ground_state": {"method": "r²SCAN+rVV10", "program": "our DFT code", "energy_above_hull_meV_per_atom": 93, "magnetic_order": "none"}, "repeats": [{"of": "a sum over the Fermi surface", "report": ["Fermi surface at 300 K, on the structure that our DFT code relaxed, by BoltzTraP2 on VASP's bands in r²SCAN+rVV10 without spin–orbit coupling.", "The plasma frequency is 8.11 eV along c, 7.86 along b and 7.04 along a, with a root mean square of 7.68. The root-mean-square velocity is 14.3 × 10⁵ m/s. On its own k-mesh and at 300 K, this sum has 0.33 states per eV and atom at the Fermi level.", "With one mean free path for all electrons, the resistivity times that path is 11.5 × 10⁻¹⁶ Ω m² along c, 11.6 along b and 14.5 along a, with a harmonic mean of 12.4.", "Each run chooses its own uniform k-mesh, which here has 13,200 points, so part of any difference from another run may be the mesh's."], "run_times": {"this_calculation": ["BoltzTraP2, band interpolation and Boltzmann transport, 4 runs (4 atoms, 4 bands): from 11 s (123 irreducible k-points) to 24 s (1,936 irreducible k-points) on 4 vCPUs, summing to 59 s."]}}], "notes_on_the_results": {"notes": ["The plasma frequency is 8.11 eV along c, 7.86 along b and 7.04 along a, with a root mean square of 7.68. On their own k-mesh, these sums have 0.33 states per eV and atom at the Fermi level.", "The resistivity times λ is 11.5 × 10⁻¹⁶ Ω m² along c, 11.6 along b and 14.5 along a, with a harmonic mean of 12.4."]}, "run_times": {"this_property": ["Our DFT code, r²SCAN+rVV10 single point with band energies (4 atoms, 392 k-points, bands at 123 k-points): 17 s on 4 vCPUs (AMD EPYC).", "Our DFT code, r²SCAN+rVV10 single point with band energies, 6 runs (4 atoms, 392 k-points): from 7 s (bands at 295 k-points) to 26 s (bands at 1,936 k-points) on 16 vCPUs (AMD EPYC), summing to 85 s.", "BoltzTraP2, band interpolation and Boltzmann transport, 4 runs (4 atoms, 4 bands): from 9 s (123 irreducible k-points) to 29 s (1,936 irreducible k-points) on 4 vCPUs (AMD EPYC), summing to 58 s.", "Together these used 28 vCPU-minutes."]}}